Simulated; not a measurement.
{"formula": "Ag5ScF8", "space_group": "C2", "property": "point defect", "of": {"defect": "Sc vacancy"}, "method": {"name": "r²SCAN supercell at one k-point, searched from several starting structures in PBEsol, corrected for its size, and set against HSE06's band edges", "program": "VASP 6.6.1, with our DFT code for the band edges and the permittivity, and pydefect 0.10.1 for the correction"}, "notes": ["Each charge's spin was chosen at a k-point that splits degenerate levels, and in PBEsol unless another came close there, so a higher one may be the true one.", "The remaining notes are on the crystal's structure and ground state.", "r²SCAN puts Cu's and Ag's filled d levels too high, so such a compound's gap is typically 1 to 2 eV too narrow, and can close."], "caution": "Some of these results are doubtful; see the notes after them.", "structure": {"cell": {"a": 9.285, "b": 7.385, "c": 7.308, "beta": 125.32}, "sites": [["Ag", "2a", 0, 0, 0], ["Ag", "4c", 0.1649, 0.2396, 0.5366], ["Ag", "4c", 0.1527, 0.4824, 0.9844], ["Sc", "2b", 0, 0.7411, 0.5], ["F", "4c", 0.0013, 0.7457, 0.2223], ["F", "4c", 0.0999, 0.1983, 0.8356], ["F", "4c", 0.1863, 0.5468, 0.6514], ["F", "4c", 0.1976, 0.9225, 0.6272]], "relaxed_in": "r²SCAN", "starting_structure": "a calculated one from the Alexandria database"}, "values": {"stable_charges": null, "transition_levels": null, "formation_energy_with_fermi_level_at_valence_band_top_eV": null, "formation_energy_with_fermi_level_in_mid_gap_eV": null}, "ground_state": {"method": "r²SCAN", "program": "our DFT code", "energy_above_hull_meV_per_atom": 29, "magnetic_order": "none"}, "notes_on_the_results": {"notes": ["Charges from +1 to −3 were calculated, in a supercell of 70 atoms whose images lie 10.4 Å apart. There, at one mean-value k-point, away from Γ, VASP relaxed 33 defect structures with PBEsol, and then, with r²SCAN, the best at each charge that the defect held. A relaxation stops, often at its first step in the second functional, once it is predicted to gain under 4 meV more in the first or 8 meV in the second, and that gain is counted. One that runs out of steps may have up to 50 meV left. The size correction (after Kumagai and Oba) uses a static permittivity taken as 7.7 to 13.3 by axis. In our DFT code's perturbation theory with r²SCAN a polar vibration is too near zero in frequency to fix the permittivity, and that vibration is taken as real and very soft.", "The band edges are HSE06's, by our DFT code, 2.8 eV apart. Aligned by the mean electrostatic potential, HSE06's valence-band top lies 1.00 eV below r²SCAN's, and its conduction-band bottom 0.51 eV above r²SCAN's, whose gap is 1.29 eV with the supercell's settings. Unless it is said below, a deep level stays put while those edges move, so its depth changes by that edge's shift.", "The defect's levels aren't settled, since at a charge of +1, −2 and −3 the whole cell rearranged. Started from the same rearrangement, the perfect supercell gains nothing that matters in PBEsol, so the rearrangement is the defect's own, and reaches too far for this cell.", "The study goes on without counting those runs of the defect, so none of the numbers below is settled. That leaves no calculated state at a charge of −2 and −3, though one there may be stable. It may lie far lower, so any formation energy below may be far too high, and any charge beyond those that were calculated is a guess. As the Fermi level rises through the gap, the defect's charge goes from 0 to −1. (0/−1) lies 0.25 eV above the valence-band top and 2.55 eV below the conduction-band bottom. At a charge of 0 the hole has a wide orbital made of the band's own states, so that hole's energy is counted from the valence-band top, and moves with it from r²SCAN to HSE06.", "At a charge of −1, with two unpaired electrons and 48% of the atoms' spin on four Ag, its 6 nearest F (at first 2.02 Å away) move by 0.4 to 0.7 Å outwards. At a charge of 0, with three unpaired electrons and 45% of the atoms' spin on five Ag, its 6 nearest F (at first 2.02 Å away) move by 0.4 to 0.7 Å outwards.", "Formation energy, not settled: 0.20 eV with the Fermi level in mid-gap (1.35 eV at the valence-band top and −1.20 eV at the conduction-band bottom), under the conditions of growth that favour the defect most, with a chemical potential, counted from the element at 0 K, of −11.94 eV for Sc, in equilibrium with solid AgF from our own calculations, solid Ag₂ScF₅ (structure by analogy) and solid Ag₃F₄ (structure by analogy). Under the conditions that favour it least, it costs 0.84 eV more. Where the energy is below zero, the defect would form until it had moved the Fermi level. These energies put the crystal 29 meV per atom above its competing phases of other formulas, which is within the functional's error, so it is taken as level with them, which narrows the chemical potentials' range or fixes them.", "At a charge of 0 the defect can capture an electron from the conduction-band bottom, which frees 2.55 eV. Its luminescence isn't settled, since its levels aren't, so these numbers are only for information. The atoms then move, by 2.4 amu^½ Å in mass-weighted distance, and give 0.43 eV to phonons, so the emission peaks at 2.13 eV. Of that relaxation, 0.33 eV is the correction for the cell's size, mostly for the ions' polarisation beyond it. The motion and its forces are only those within the cell. By the forces that set off that motion, the phonons' mean energy is 29 meV, and so the Huang–Rhys factor is 15. That makes the band 0.26 eV wide at half its height in the cold, and 0.37 eV at 300 K. The two states' parabolas cross 2.6 eV up, which is the classical barrier to capture without light. Any error in HSE06's gap passes into these energies.", "At a charge of +1, −1 and −3 at least one starting structure didn't settle, or rearranged the whole cell, and is left out. At a charge of −1 or above, the vacancy's holes can bond the anions around it in many ways. So further starting structures brought those anions together, or moved one towards the empty site. The most promising new structures, if any, were also relaxed in r²SCAN, and count where it finds them clearly lower. A still lower one isn't ruled out.", "These further numbers aren't settled. States at a charge of +1, −2 and −3 aren't counted, since the whole cell rearranged. If they are counted, then by r²SCAN's own states, at +1, 0, −1, −2 and −3, (−1/−2) lies 1.14 eV below the conduction-band bottom, (−2/−3) lies 0.85 eV below the conduction-band bottom and the uncounted state at a charge of +1 misses being stable by 0.31 eV. A carrier in a wide orbital is counted from its band edge there, and moves with it from r²SCAN to HSE06. The energy of so spread a hole depends on the cell. At its one k-point, the perfect crystal's highest filled level lies 0.02 eV below the valence-band top.", "The remaining notes are on the crystal's structure and ground state.", "Another structure of this formula, one built by analogy with a form of TlAg₅F₈, in space group I-4, lies 13 meV per atom below the crystal."], "on_the_method": {"known_error": "This sort of defect wasn't checked systematically, but donors' levels deeper than 0.1 eV were 0.4 eV from measured ones on average, and anion vacancies' 0.6 eV; formation energies were 0.5 eV off for Schottky and Frenkel pairs, nearly all in halides, and a like calculation of neutral oxygen vacancies was 0.8 eV off."}}, "run_times": {"this_property": ["Our DFT code, r²SCAN single point (14 atoms, 45 k-points): 23 s on 4 vCPUs (Intel Xeon).", "Our DFT code, HSE06 single point with band energies (14 atoms, 72 k-points, bands at 1 k-point): 92 s on 16 vCPUs (Intel Xeon).", "Our DFT code, r²SCAN single point with band energies (14 atoms, 80 k-points, bands at 4 k-points): 24 s on 4 vCPUs (Intel Xeon).", "Our DFT code, r²SCAN DFPT Γ-point phonons, permittivity and Born charges with their ground state (14 atoms, 120 k-points, further k-points of its own for the field's response): 1.7 min on 16 vCPUs (AMD EPYC).", "pydefect, finite-size charge corrections, 36 runs: 2 to 4 s each on 4 vCPUs, summing to 84 s.", "Its runs, timed or not, include those on the perfect crystal, and any on an element, but not those behind its hull of competing phases."]}}